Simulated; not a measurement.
{"formula": "Bi3TaO7", "space_group": "P-1", "property": "point defect", "of": {"defect": "Cl on O's site", "site": ["O", "2i", 0.4743, 0.3807, 0.689]}, "method": {"name": "HSE06 supercell at one k-point, with the atoms held where r²SCAN left them after a search in PBEsol, and corrected for its size", "program": "VASP 6.6.1, with our DFT code for the band gap and the permittivities, and pydefect 0.10.1 for the correction"}, "notes": ["Only the nearest neighbours are listed, so longer bonds may be left out.", "In such a compound of Bi and Ta, HSE06's gap may be too wide as well as too narrow, and the levels' depths err with it.", "The remaining notes are on the crystal's structure and ground state.", "With spin–orbit coupling a gap in r²SCAN is usually too narrow, so it needn't be nearer the real one than the gap without."], "caution": "Some of these results are doubtful; see the notes after them.", "values": {"host_band_gap_eV": 3.73, "stable_charges": null, "transition_levels": [{"charges": "+1/-1", "above_valence_band_eV": null, "below_conduction_band_eV": null}]}, "structure": {"cell": {"a": 6.668, "b": 6.979, "c": 7.626, "alpha": 73.2, "beta": 88.99, "gamma": 75.71}, "sites": [["Bi", "2i", 0.2596, 0.4903, 0.3798], ["Bi", "2i", 0.267, 0.5361, 0.8718], ["Bi", "2i", 0.4866, 0.0135, 0.7562], ["Ta", "1a", 0, 0, 0], ["Ta", "1b", 0, 0, 0.5], ["O", "2i", 0.0894, 0.9333, 0.7672], ["O", "2i", 0.1055, 0.6987, 0.1249], ["O", "2i", 0.1008, 0.6979, 0.5294], ["O", "2i", 0.2748, 0.0418, 0.4347], ["O", "2i", 0.2743, 0.0522, 0.0319], ["O", "2i", 0.4734, 0.3346, 0.1298], ["O", "2i", 0.4743, 0.3807, 0.689]], "relaxed_in": "r²SCAN", "starting_structure": "a guess, made by putting other elements into another crystal's structure, and relaxing or resizing it with learned potentials"}, "ground_state": {"method": "r²SCAN", "program": "our DFT code", "energy_above_hull_meV_per_atom": 0, "magnetic_order": "none"}, "notes_on_the_results": {"notes": ["Charges from +1 to −1 were calculated, in a supercell of 66 atoms whose images lie 10.0 Å apart. There, at one mean-value k-point, away from Γ, VASP relaxed 13 defect structures with PBEsol, and then, with r²SCAN, the best at each charge that the defect held. A relaxation stops, often at its first step in the second functional, once it is predicted to gain under 4 meV more in the first or 8 meV in the second, and that gain is counted. One that runs out of steps may have up to 50 meV left. The size correction (after Kumagai and Oba) uses a static permittivity of 40 to 120 by axis. Of three sites it is on the one that is lowest at a charge of +1, by 0.07 and 1.00 eV in PBEsol. Its other charges were started only there, and on another site its levels may differ. Of the seven sites that O has, only three were calculated.", "VASP then ran HSE06 on four of the defect's structures and on the perfect cell, with the atoms held. Those are the states that were stable in r²SCAN or might become so, and the hybrid hasn't tested any other charge. The valence-band top is the perfect cell's highest level, moved by r²SCAN's step from its k-point to the true top, and the gap of 3.7 eV is HSE06's by our DFT code. These values leave out spin–orbit coupling, which narrows the ground state's gap by 0.37 eV.", "The study in r²SCAN has these doubts. At a charge of −1, but for the move of the conduction-band bottom to HSE06's, electrons are bound hardly more deeply than in the perfect crystal, if at all, and may lie on the host. So that charge isn't counted. Whether a charge more negative than +1 is stable isn't known, since that turns on an energy that this method can't give. The hybrid ran only on its structures, so a level beside a charge of −1 isn't settled here either.", "As the Fermi level rises through the gap, the defect's charge seems to go from +1 to −1. (+1/−1) isn't settled, and came out 3.09 eV above the valence-band top and 0.63 eV below the conduction-band bottom. It takes more than one electron at once (negative U), and there the charge 0 lies 0.23 eV higher.", "Counting from the valence-band top, the study from r²SCAN's energies, in the same gap, has (+1/−1) at 3.08 eV. Not all of that study's levels are settled.", "At a charge of +1, it has 4 Bi at 2.66 to 2.80 Å and 5 O at 2.97 to 3.14 Å, where O had 4 Bi at 2.17 to 2.59 Å and 5 O at 2.82 to 3.22 Å. At a charge of −1, it has 4 Bi at 2.67 to 2.85 Å and 6 O at 2.75 to 3.23 Å, where O had 4 Bi at 2.17 to 2.59 Å and 5 O at 2.82 to 3.39 Å, and one Bi atom has moved 0.9 Å away from the defect's site.", "The remaining notes are on the crystal's structure and ground state.", "Learned potentials relaxed some other structures of this formula and put them higher, and DFT didn't calculate them, so one may still be lower.", "Without spin–orbit coupling, a wide gap in r²SCAN of an oxide of Bi is typically within about 10% of the measured edge of absorption."], "on_the_method": {"known_error": "Twenty donors' levels were 0.13 eV from measured ones on average, but the eight deeper than 0.1 eV were 0.3 off and the worst 1.2."}}, "run_times": {"this_property": ["Our DFT code, r²SCAN single point (22 atoms, 36 k-points): 19 s on 4 vCPUs (AMD EPYC).", "Our DFT code, HSE06 single point with band energies (22 atoms, 18 k-points, bands at 5 k-points): 1.8 min on 16 vCPUs (AMD EPYC).", "Our DFT code, r²SCAN single point with band energies (22 atoms, 75 k-points, bands at 4 k-points): 15 s on 16 vCPUs (Intel Xeon).", "Our DFT code, r²SCAN DFPT Γ-point phonons, permittivity and Born charges with their ground state (22 atoms, 36 k-points, further k-points of its own for the field's response): 92 s on 16 vCPUs (AMD EPYC).", "Our DFT code, r²SCAN DFPT Γ-point phonons with their ground state (22 atoms, 120 k-points): 3.4 min on 16 vCPUs (AMD EPYC).", "pydefect, finite-size charge corrections, 22 runs: 2 to 3 s each on 4 vCPUs (Intel Xeon), summing to 53 s.", "Its runs, timed or not, include those on the perfect crystal, and the semilocal search for the defect's structures."]}}